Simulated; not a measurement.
{"formula": "Sc5Au2Ga2", "space_group": "Cmce", "property": "electric field gradients and quadrupole couplings", "method": {"name": "r²SCAN", "program": "dft", "known_error": "These runs use's own PAW data, which differ from the ground state's."}, "notes": ["The gradients are for atoms at rest. Vzz is the tensor's principal value of largest size. A coupling is the size of eQVzz/h, for the isotope's tabulated quadrupole moment Q (Stone, IAEA, INDC(NDS)-0833, 2021). A site's number counts its element's sites in the structure's order.", "Spin–orbit coupling is left out, which can move the gradients at and beside Au. In our tests it moved some heavy elements' by next to nothing, and Bi's in Bi₂Se₃ by over half."], "caution": "Some of these results are doubtful; see the notes after them.", "structure": {"cell": {"a": 14.732, "b": 7.083, "c": 7.083}, "sites": [["Sc", "4a", 0, 0, 0], ["Sc", "16g", 0.1359, 0.1803, 0.3271], ["Au", "8d", 0.2105, 0, 0], ["Ga", "8f", 0, 0.1238, 0.624]], "relaxed_in": "r²SCAN", "starting_structure": "a calculated one from the Alexandria database"}, "values": {"sites": {"Sc1": {"Vzz_1e21_V_per_m2": 2.08, "asymmetry": 0.11, "isotope": "45Sc", "quadrupole_coupling_size_MHz": 11.1, "highest_NQR_line_MHz": 2.37}, "Sc2": {"Vzz_1e21_V_per_m2": 1.81, "asymmetry": 0.34, "isotope": "45Sc", "quadrupole_coupling_size_MHz": 9.64, "highest_NQR_line_MHz": 2.04}, "Au": {"Vzz_1e21_V_per_m2": -19.4, "asymmetry": 0.39, "Vzz_axis": "along a (towards a neighbouring Sc)", "isotope": "197Au", "quadrupole_coupling_size_MHz": 256, "highest_NQR_line_MHz": 131}, "Ga": {"Vzz_1e21_V_per_m2": -3.17, "asymmetry": 0.92, "isotope": "69Ga", "quadrupole_coupling_size_MHz": 13.1, "highest_NQR_line_MHz": 7.43}}}, "ground_state": {"method": "r²SCAN", "program": "dft", "energy_above_hull_meV_per_atom": 30, "magnetic_order": "none"}, "notes_on_the_results": {"notes": ["By Löwdin's projections in the DFT code, Au's d orbitals hold 9.58 electrons, and dxy + dx²−y² − (dxz + dyz)/2 − dz² is +0.02, with z along the axis of Vzz. These counts move charge from anions to cations, so they compare only between sites with like neighbours, and to about 0.03 electron. A positive imbalance makes Vzz more positive, but uneven p orbitals, which aren't counted, often outweigh it.", "The gradient at Au is less sure than the known error says. Those of linear gold(I) were 11 to 38% too small, and those of square-planar gold(III) up to 1.9 mm/s off, most of all where the measured one is near zero.", "At Sc1, Sc2 and Ga, a coarser mesh of k-points may change the gradient by up to a quarter, or by 0.04 × 10²¹ V/m² where it is small.", "Where the asymmetry is near 1, Vzz's sign and axis say little."]}, "run_times": {"this_property": ["r²SCAN single point with electric field gradients (18 atoms, 640 k-points): 2.1 min on 4 vCPUs (Intel Xeon).", "r²SCAN single point with electric field gradients on a coarser k-mesh as a check (18 atoms, 300 k-points): 3.4 min on 4 vCPUs (Intel Xeon).", "r²SCAN single point (18 atoms, 300 k-points): 38 s on 16 vCPUs (Intel Xeon).", "Together these used 32 vCPU-minutes."]}}